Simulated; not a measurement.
{"formula": "HgGa2Br8", "space_group": "C2/m", "property": "relaxed structure and formation energy", "method": {"name": "r²SCAN+rVV10", "program": "dft", "known_error": "On crystals of molecules or chains in our tests, it missed measured formation enthalpies by 0.07 eV per atom and volumes by 3% on average. Its competing phases and elements may have used any of our builds. Put on one zero, their energies agreed within 0.13 meV per atom in nine of ten, but about one magnetic run in fifty ended in another state."}, "notes": ["A learned potential took the relaxation's first steps, and DFT finished it. No distortion of lower symmetry was looked for, except any that an order of spins or orbitals brings, so the crystal may be unstable against one.", "The values with spin–orbit coupling rest on a further run, with no atom moved. All the others leave it out.", "The hull is built from a list of measured and predicted phases of these elements, in the same method. Most of those were relaxed by a learned potential and then loosely by DFT, which in a few left the potential's cell as it was.", "A label such as Br1 counts that element's sites, in the structure's order.", "The formation energy is relative to solid Hg, α-Ga and solid Br₂.", "The gap of a halide in r²SCAN+rVV10 is typically 25 to 35% too narrow, by our tests."], "caution": "Some of these results are doubtful; see the notes after them.", "structure": {"cell": {"a": 13.655, "b": 7.965, "c": 6.429, "beta": 93.17}, "sites": [["Hg", "2a", 0, 0, 0], ["Ga", "4i", 0.181, 0, 0.6232], ["Br", "4i", 0.1808, 0, 0.259], ["Br", "4i", 0.3408, 0, 0.751], ["Br", "8j", 0.0898, 0.2312, 0.7458]], "relaxed_in": "r²SCAN+rVV10", "before_relaxation": {"source": "a calculated one from the Alexandria database", "space_group": "C2/m", "cell": {"a": 12.242, "b": 10.724, "c": 6.598, "beta": 94.15}, "sites": [["Hg", "2a", 0, 0, 0], ["Ga", "4i", 0.2126, 0, 0.6434], ["Br", "4i", 0.2061, 0, 0.2838], ["Br", "4i", 0.3935, 0, 0.7681], ["Br", "8j", 0.1097, 0.1734, 0.7659]]}}, "values": {"formation_energy_eV_per_atom": -0.808, "energy_above_hull_meV_per_atom": 8, "cohesive_energy_eV_per_atom": 2.5, "band_gap_eV": 2.47, "gap_is_direct": true, "least_direct_gap_eV": 2.47, "density_g_per_cm3": 4.66, "volume_Å3_per_atom": 31.74, "magnetic_order": "none", "formation_energy_with_spin_orbit_eV_per_atom": -0.804, "band_gap_with_spin_orbit_eV": 2.41, "least_direct_gap_with_spin_orbit_eV": 2.43, "dimensions_of_bonding": 1, "is_polar": false, "nearest_neighbours_Å": {"Ga–Br": 2.29, "Hg–Br": 2.79}, "neighbours": {"Hg": "6 Br (4 at 2.79 and 2 at 2.90 Å) [HgBr₆ octahedron, angles 83 to 97°]", "Ga": "4 Br (1 at 2.29, 1 at 2.34 and 2 at 2.38 Å) [GaBr₄ tetrahedron, angles 101 to 113°]", "Br1": "1 Ga at 2.34 Å and 1 Hg at 2.90 Å (Ga–Br–Hg 122°)", "Br2": "1 Ga at 2.29 Å", "Br3": "1 Ga at 2.38 Å and 1 Hg at 2.79 Å (Ga–Br–Hg 86°)"}, "shortest_distances_of_other_pairs_Å": {"Hg–Ga": 3.56}, "lowest_mixture_of_other_formulas": [{"formula": "GaBr3", "space_group": "P2_1/c", "share_of_atoms": 0.727, "formation_energy_eV_per_atom": -0.912, "structure_is_from": "the Materials Project"}, {"formula": "HgBr2", "space_group": "Cmc2_1", "share_of_atoms": 0.273, "formation_energy_eV_per_atom": -0.542, "structure_is_from": "the Materials Project"}], "energy_above_that_mixture_meV_per_atom": 3}, "notes_on_the_results": {"notes": ["The crystal's relaxation moved far from the starting structure.", "Through its 6 Br, Hg shares edges with 2 Ga, and corners with 2 Ga. Through its 4 Br, Ga shares an edge with 1 Hg, and a corner with 1 Hg.", "The strongest bonds, judged by their lengths, form chains, and the shortest contact between those is Br–Br at 3.80 Å.", "The crystal lies 8 meV per atom above another structure of this formula, one from Alexandria in space group C2/c. That structure has a formation energy of −0.817 eV per atom and 31.2 Å³ per atom, and is listed with 22 atoms in its primitive cell. On its own mesh of k-points, that structure's gap is 2.4 eV in r²SCAN+rVV10.", "No moments survive from a start with parallel spins.", "The band gap is direct, at Γ."]}, "run_times": {"relaxation_and_ground_state": ["The learned potential PET-MAD, first guess at the structure, which DFT may not use (11 atoms): 13 s on 4 vCPUs (AMD EPYC).", "r²SCAN+rVV10 single point, 2 runs (11 atoms): 13 s (24 k-points) and 18 s (30 k-points, spin-polarised) on 4 vCPUs (Intel Xeon).", "r²SCAN+rVV10 relaxation, 3 runs (11 atoms): from 6 s (30 k-points, 2 steps) to 16 s (30 k-points, 11 steps) on 16 vCPUs (Intel Xeon), summing to 33 s.", "r²SCAN+rVV10 single point with band energies (11 atoms, 30 k-points, bands at 67 k-points): 12 s on 16 vCPUs (Intel Xeon).", "r²SCAN+rVV10 single point with band energies (11 atoms, 30 k-points, bands at 5 k-points): 15 s on 4 vCPUs (Intel Xeon).", "r²SCAN+rVV10+SOC single point with band energies (11 atoms, 24 k-points, bands at 10 k-points): 17 s on 16 vCPUs (Intel Xeon).", "Together these used 20 vCPU-minutes."]}}